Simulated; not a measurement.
{"property": "capture of carriers at a defect's level", "host": "Hf₀.₅Zr₀.₅O₂ in hafnia's polar orthorhombic form, with Hf and Zr in alternate (001) planes", "formula": "HfZrO4", "space_group": "Pc", "defect": "W on a site of Hf next to a vacancy of O", "symbol": "W_Hf–v_O", "level": "(-1/-2)", "lies_on": "site 1 of O's 4 kinds (1 Hf and 2 Zr at a mean 2.11 Å in the crystal)", "series": ["Capture at the levels of W_Hf–v_O in Hf₀.₅Zr₀.₅O₂ in hafnia's polar orthorhombic form, with Hf and Zr in alternate (001) planes", "Capture at the (-1/-2) level of W_Hf in Hf₀.₅Zr₀.₅O₂ in hafnia's polar orthorhombic form, with Hf and Zr in alternate (001) planes, alone and with a neighbouring defect", "Capture at the (-1/-2) level of v_O in Hf₀.₅Zr₀.₅O₂ in hafnia's polar orthorhombic form, with Hf and Zr in alternate (001) planes, alone and with a neighbouring defect"], "method": "Every value is calculated by DFT, and not measured, in our plane-wave PAW DFT code. Each is under its method's name: the screened hybrid HSE06; DD-r²SCAN, which is r²SCAN with a share of 1/ε∞ = 0.205 of unscreened exact exchange; the middle-range hybrid HISS; or plain r²SCAN, whose gap is too narrow. The cell has 144 sites, on r²SCAN's lattice, with one mean-value k-point and smooth cutoffs centred on 510 eV (HSE06 and HISS) and 540 eV (DD-r²SCAN and r²SCAN). Each charge's start came from a search of many sites, shapes and spins in r²SCAN and HSE06, on an earlier build. HSE06 relaxed those starts. To find two states that a downhill path joins, one charge's structure is then given the other charge and relaxed. Each method relaxed both states at those spins, and followed each along the line through the minima, with closed shells kept unpolarised. Lower electronic states were searched for at both minima's structures, and not at the other points. The points take a looser SCF tolerance than the default, which moved a test's energy by under 0.2 meV. Where the carrier leaves its orbital on the defect, the difference of the two curves is extended as a straight line. Levels have Kumagai and Oba's correction (Phys. Rev. B 89, 195205), and count from that method's own band edges. The ions beyond the cell are added, as a second vibration that a point charge displaces, to the relaxation energies, Huang–Rhys factors, light, barriers and cross-sections. Cross-sections follow Alkauskas, Yan and Van de Walle (Phys. Rev. B 90, 075202), on each method's anharmonic curves. All take HSE06's electron–phonon coupling with the bands within 26 meV of the edge, uncorrected for the cell's charge, and a point charge's Sommerfeld factor at HSE06's harmonic mean mass. That analysis is by our own code. There is no spin–orbit coupling, dispersion term, vibrational entropy or narrowing of the gap by vibrations.", "lab_check": {"result": "This kind missed most of the marks that were set before it was compared with measurements. Only its levels passed. The figures are HSE06's, mostly for Si, Ge and GaN, and no gate oxide or silicon nitride was checked.", "levels": "Passed in HSE06 and DD-r²SCAN, and missed in the other two. 55 of 57 were found, and missed by 0.13 eV on average (10% of the gap), and by up to 0.67. DD-r²SCAN's missed by 0.13, HISS's by 0.18 and r²SCAN's by 0.28. Differences within a host missed by 0.14 eV, which is 90% of their mean size, though those over 0.2 eV had the right sign in 93% of pairs. The only three in oxides (Ga₂O₃ and ZnO) were all about 0.4 eV too shallow (34 to 71% of their depth). HSE06's gaps of GaN and AlN are 8% too narrow, and the other hybrids' 5 to 16% too wide. Oxides' gaps may be further off.", "relaxation_energies": "Missed. 20 were too large by 0.17 eV on average (53% of the measured mean), as an offset and not a factor, and the other hybrids' were larger still. In GaN about 0.07 eV of that comes from how the measured ones are defined. Changes within a host were good to 28%, and those over 0.1 eV had the right sign in 96% of pairs. Ten phonon energies were 37% too low, largely as they leave out the ions beyond the cell.", "light": "Missed. All 16 energies were too low, by 0.45 eV on average (17%; DD-r²SCAN's missed by 12% and HISS's by 11%) and by up to 1.3 in ZnO, though changes over 0.2 eV within a host all had the right sign. Ten widths in GaN were within 11% on average, but their order was unreliable.", "cross_sections": "Missed badly. 30 of 44 got a value. The 16 that release under three times their relaxation energy were off by a median factor of 10, and by up to 10⁵. The other 14 were off by a median factor of about 6,000, and by up to 10¹⁰ or more, nearly all too low, as were all 7 at attractive centres.", "barriers": "Missed. The cross-sections' own had a value for only 11, which missed by 0.02 eV on average, or as much as their size. Of the 16 classical barriers on the curves, 8 were under 0.1 eV, and the rest were 0.12 to 2.3 eV. So a high barrier or a small cross-section here doesn't show that the real capture is slow."}, "known_error": "A random sample, of 69 levels of 25 defects, was repeated in HSE06 in a cell about twice as large, at one k-point. In gaps over 2 eV the levels moved by 0.3% of the gap on average, the relaxation energies by 1.5% of their mean and the barriers by 5% of theirs. In narrower gaps those were 1.3%, 7% and 27%, the last mostly in a few cases. Cross-sections typically moved under twofold, but at worst by over 10⁵ (in Ge). By the later, fuller set of those repeats, about one in nine distances between the minima, and one in seven Huang–Rhys factors, moved by 10% or more. Searching 26 crossings in all coordinates changed their barriers by about 20% of their mean, and lowered 5 by over 0.1 eV. In a small cell, VASP's HSE06 repeated 172 sums of the two relaxation energies to 0.3% of their mean in the wider gaps, and to 0.5% in the narrower. In one more it ended in another electronic state, and was 55% higher. A barrier that rests on an extended curve is rough. Searching 61 defects again, with three times the random moves, found a lower state at 7 of their 183 stable charges (4%).", "definitions": "Q is the mass-weighted distance along the straight line from the higher charge's minimum (x = 0) to the lower's (x = 1). A charge's relaxation energy is its energy at the other's structure above its own minimum. Its phonon energy is from the cell's curvature along Q about that minimum, and its Huang–Rhys factor counts the phonons in its relaxation. A barrier on the curves is the least classical energy at which the two states meet, with the carrier at its band's edge. Tunnelling or a crossing off the line can make a real activation energy far lower, and a repulsive centre's field adds to it. Marcus's is (released − λ)²/4λ, for the mean relaxation energy λ, where the two are within twofold. A capture is inverted if it releases more than the final charge's relaxation energy. Light's energies are vertical ones, between the level and that band's edge. They're given where they lie in the gap and both charges keep the carrier on the defect, and don't show that it glows. A width is at half height, for a Gaussian. It takes one vibration along the line for all those in the cell, and so is narrower than they would give wherever soft and stiff ones both take part. A cross-section is for direct capture by many phonons alone, into one final structure, and is the coefficient over √(3kT/m), with the density-of-states mass. It leaves out capture through excited or hydrogen-like states, other vibrations, Auger capture and light, so a real one can be far larger. The carrier is taken to be in its band, though many oxides trap holes by themselves. A host's atom between the sites, with an empty site beside it, has sometimes just swung aside by about 1 Å, with its bonds whole. A small v is a vacancy.", "notes_with_values_in_HSE06_unless_they_name_another_method": ["In this host HSE06 traps a hole with no defect, about 0.35 eV from its band's edge. So a defect binds one only by as much as its level is deeper than that.", "Some of these results are doubtful; see the notes after them."], "band_gap_eV": {"HSE06": 5.62, "DD-r²SCAN": 6.33, "HISS": 6.49, "r²SCAN": 4.47}, "level_above_valence_band_eV": {"HSE06": 4.51, "DD-r²SCAN": 4.99, "HISS": 5.3, "r²SCAN": 3.71}, "distance_between_the_minima_u½Å": {"HSE06": 2.21, "DD-r²SCAN": 2.21, "HISS": 2.24, "r²SCAN": 2.09}, "longest_move_of_an_atom_Å": {"HSE06": 0.11, "DD-r²SCAN": 0.11, "HISS": 0.11, "r²SCAN": 0.11}, "part_of_each_relaxation_energy_from_ions_beyond_the_cell_eV": 0.29, "states": [{"charge": -1, "net_spin_μB": 1, "structure_in_HSE06": "One W lies 0.82 Å from a 7-fold site of Hf, with 5 O at 2.02 to 2.28 Å and 1 Zr at 2.81 Å. A 3-fold site of O is empty, 1.39 Å from the W.", "relaxation_energy_eV": {"HSE06": 0.9, "DD-r²SCAN": 0.93, "HISS": 0.97, "r²SCAN": 0.82}, "phonon_energy_meV": {"HSE06": 32, "DD-r²SCAN": 33, "HISS": 33, "r²SCAN": 32}, "Huang_Rhys_factor": {"HSE06": 23.0, "DD-r²SCAN": 23.0, "HISS": 24.0, "r²SCAN": 20.0}}, {"charge": -2, "net_spin_μB": 0, "structure_in_HSE06": "One W lies 0.87 Å from a 7-fold site of Hf, with 5 O at 2.04 to 2.32 Å and 1 Zr at 2.69 Å. A 3-fold site of O is empty, 1.34 Å from the W.", "relaxation_energy_eV": {"HSE06": 0.87, "DD-r²SCAN": 0.9, "HISS": 0.94, "r²SCAN": 0.78}, "phonon_energy_meV": {"HSE06": 33, "DD-r²SCAN": 33, "HISS": 34, "r²SCAN": 32}, "Huang_Rhys_factor": {"HSE06": 21.0, "DD-r²SCAN": 22.0, "HISS": 23.0, "r²SCAN": 19.0}}], "electron_capture": {"reaction": "W_Hf–v_O(-1) + e⁻ → W_Hf–v_O(-2)", "centre": "repulsive", "energy_released_eV": {"HSE06": 1.11, "DD-r²SCAN": 1.34, "HISS": 1.19, "r²SCAN": 0.76}, "barrier_on_the_curves_eV": {"HSE06": 0.02, "DD-r²SCAN": 0.06, "HISS": 0.02, "r²SCAN": 0.0}, "Marcus's_barrier_eV": {"HSE06": 0.01, "DD-r²SCAN": 0.05, "HISS": 0.01, "r²SCAN": 0.0}, "emitted_light_eV": {"HSE06": 0.25, "DD-r²SCAN": 0.45, "HISS": 0.25}, "absorbed_light_that_frees_the_carrier_eV": {"HSE06": 2.01, "DD-r²SCAN": 2.27, "HISS": 2.17, "r²SCAN": 1.59}, "direct_multiphonon_cross_section_at_300_K_cm²": {"HSE06": 5.6e-18, "DD-r²SCAN": 2.1e-18, "HISS": 5.6e-18, "r²SCAN": 7.8e-18}, "its_range_among_the_hybrids_in_decades": 0.4, "in_HSE06": {"coupling_eV_per_u½Å": 0.006, "coupling_taken_at": "W_Hf–v_O(-2)", "Sommerfeld_factor_at_300_K": 0.015, "coefficient_at_300_K_cm³_per_s": 4.9e-11, "cross_section_cm²": {"150 K": 1.5e-18, "450 K": 9.8e-18}, "its_activation_energy_near_300_K_eV": 0.04}}, "hole_capture": {"reaction": "W_Hf–v_O(-2) + h⁺ → W_Hf–v_O(-1)", "centre": "attractive", "energy_released_eV": {"HSE06": 4.51, "DD-r²SCAN": 4.99, "HISS": 5.3, "r²SCAN": 3.71}, "barrier_rests_on_an_extended_curve_in": "HSE06, DD-r²SCAN, HISS and r²SCAN", "barrier_on_the_curves_eV": {"HSE06": "over 2.5", "DD-r²SCAN": "over 2.5", "HISS": "over 2.5", "r²SCAN": "over 2.5"}, "Marcus's_barrier_eV": {"HSE06": "over 2.5", "DD-r²SCAN": "over 2.5", "HISS": "over 2.5", "r²SCAN": "over 2.5"}, "emitted_light_eV": {"HSE06": 3.6, "DD-r²SCAN": 4.06, "HISS": 4.33, "r²SCAN": 2.88}, "its_width_at_0_K_eV": {"HSE06": 0.49, "DD-r²SCAN": 0.5, "HISS": 0.51, "r²SCAN": 0.48}, "absorbed_light_that_frees_the_carrier_eV": {"HSE06": 5.37, "DD-r²SCAN": 5.89, "HISS": 6.24}, "doubts_on_the_cross_section": "In HSE06 the capture releases over three times its relaxation energy, where one vibration gives far too little, and other routes usually take over. An attractive centre often captures much faster through its hydrogen-like states.", "direct_multiphonon_cross_section_at_300_K_cm²": {"HSE06": "under 1e-24", "DD-r²SCAN": "under 1e-24", "HISS": "under 1e-24", "r²SCAN": "under 1e-24"}, "in_HSE06": {"coupling_eV_per_u½Å": 0.001, "coupling_taken_at": "W_Hf–v_O(-1)", "Sommerfeld_factor_at_300_K": 18.0}}, "agreement_between_methods": {"the_level_lies": {"in the gap's upper half": "HSE06, DD-r²SCAN, HISS and r²SCAN"}, "the_lower_barrier_on_the_curves_is": {"the electron's": "HSE06, DD-r²SCAN, HISS and r²SCAN"}, "the_electron's_capture_is": {"inverted": "HSE06, DD-r²SCAN and HISS", "not inverted": "r²SCAN"}, "the_hole's_capture_is": {"inverted": "HSE06, DD-r²SCAN, HISS and r²SCAN"}, "range_of_λ_among_the_hybrids_as_percent_of_its_mean": 8}, "atoms_in_HSE06": {"orbital_that_takes_the_carrier": "By Löwdin's projections at x = 0.5 and one k-point, which can make like atoms differ, it has 62% on W1 (mostly d), 10% on Zr1 (mostly d) and 5% on Zr2 (mostly d), and 1% on the half of the atoms that is furthest from the defect.", "bonds_and_near_distances_that_change_most_Å_from_-1_to_-2": ["Zr2–Zr1 3.637 → 3.482", "Zr2–W1 3.103 → 2.971", "Zr1–W1 2.807 → 2.691", "Zr3–O2 2.258 → 2.151", "O7–Zr1 3.094 → 2.990", "O8–Zr1 2.396 → 2.500", "Zr2–O9 2.112 → 2.198", "O2–W1 2.061 → 2.142"], "shortest_distances_between_a_vacancy's_neighbours_Å": ["Zr–W 2.81 → 2.69 (3.72 in the perfect crystal)", "Zr–W 3.10 → 2.97 (3.42 in the perfect crystal)", "Zr–Zr 3.64 → 3.48 (3.76 in the perfect crystal)"], "columns": "atom | place at x = 0, in Å from the defect's middle | move to x = 1, in Å | moments at x = 0 and 1, in μB | Bader charges likewise", "nearest_atoms": ["W1 | -0.28 -0.23 -0.60 | 0.02 0.01 0.05 | 0.82 0.00 | 1.26 0.96", "Zr1 | -0.45 1.85 1.28 | 0.03 -0.09 -0.01 | -0.03 0.00 | 2.38 2.25", "O1 | -1.14 0.93 -2.00 | 0.04 0.02 0.03 | 0.02 0.00 | -1.32 -1.33", "O2 | 1.35 0.21 -1.78 | 0.01 -0.01 -0.11 | 0.04 0.00 | -1.35 -1.35", "O3 | -1.60 -1.74 0.05 | -0.01 0.00 0.01 | 0.02 0.00 | -1.35 -1.35", "O4 | 0.96 -1.91 0.01 | -0.02 -0.04 -0.01 | 0.01 0.00 | -1.37 -1.37", "Zr2 | 2.08 -0.76 1.35 | -0.06 0.04 -0.05 | 0.01 0.00 | 2.56 2.48", "O5 | -2.09 0.73 0.39 | -0.06 0.03 -0.01 | 0.02 0.00 | -1.37 -1.37", "O6 | 2.85 0.96 0.64 | 0.07 0.01 0.01 | 0.01 0.00 | -1.38 -1.38", "O7 | 1.48 0.28 3.12 | -0.02 0.02 -0.04 | -0.01 0.00 | -1.40 -1.40", "Hf1 | 2.34 1.92 -1.18 | -0.04 -0.07 0.04 | 0.01 0.00 | 2.75 2.71", "Zr3 | 1.99 -0.80 -3.70 | -0.01 0.01 0.00 | 0.01 0.00 | 2.75 2.74", "O8 | -1.83 3.30 2.60 | -0.01 0.02 0.02 | 0.00 0.00 | -1.38 -1.38", "O9 | 3.44 -1.76 2.61 | 0.01 0.01 -0.01 | 0.00 0.00 | -1.39 -1.39"]}, "curves_in_HSE06": {"columns": "x | Q in u½Å | the cell's energy in eV above its own minimum, of W_Hf–v_O(-1) | of W_Hf–v_O(-2). Brackets mark a point that the curve leaves out, as one charge's electrons are changing their state there or before it, and a dash one that wasn't obtained.", "points": ["-2.11 | -4.67 | 2.589 | –", "-1.54 | -3.41 | 1.396 | (3.148)", "-1.00 | -2.22 | 0.597 | 2.126", "-0.48 | -1.06 | 0.138 | 1.222", "0.00 | 0.00 | 0.000 | 0.580", "0.25 | 0.55 | 0.038 | 0.333", "0.50 | 1.11 | 0.152 | 0.151", "0.75 | 1.66 | 0.345 | 0.038", "1.00 | 2.21 | 0.616 | 0.000", "1.48 | 3.27 | 1.362 | 0.148", "1.96 | 4.33 | (2.382) | 0.612", "2.44 | 5.39 | – | 1.411", "2.92 | 6.47 | – | 2.612"]}, "host_crystal": {"primitive_cell_Å": ["0.0000 5.0511 0.0000", "-0.0077 0.0000 5.0781", "5.2654 0.0000 -0.0080"], "supercell_matrix": [[-2, 1, -1], [1, -2, -1], [-1, -2, 1]], "nearest_image_Å": 12.5, "means_over_directions_in_r²SCAN": {"optical_permittivity": 4.88, "static_permittivity": 23.6, "mean_longitudinal_optical_phonon_meV": 83}, "masses_of_one_band_and_valley_in_HSE06": {"electron": {"density_of_states": 1.8, "harmonic_mean": 1.8}, "hole": {"density_of_states": 2.5, "harmonic_mean": 1.7}}}, "notes_on_the_results": {"notes_with_values_in_HSE06_unless_they_name_another_method": ["W_Hf–v_O(-1) is never the lowest charge (a negative U), by at least 0.06 eV: 0 and -2 are equal at 4.57 eV from the valence band's edge, though their lowest states and its own aren't all on one kind of site.", "In the search for starts W_Hf–v_O(-1) had another spin within 0.1 eV, so its spin is undecided."]}, "run_times": ["HSE06 relaxation and search for lower electronic states in our DFT code, 3 runs (143 atoms): 40 to 55 s each on one H100.", "HSE06 in our DFT code: both charges' relaxations, the points of both curves, and the searches for lower electronic states (143 atoms): 252 s on one H100.", "HSE06 relaxation of the perfect supercell, and band edges in the primitive cell, in our DFT code (144 atoms): 24 s on one H200.", "HSE06 electron–phonon couplings with the band edges in our DFT code (143 atoms): 148 s on one H100.", "DD-r²SCAN in our DFT code: both charges' relaxations, the points of both curves, and the searches for lower electronic states (143 atoms): 345 s on one H100.", "DD-r²SCAN relaxation of the perfect supercell, and band edges in the primitive cell, in our DFT code (144 atoms): 24 s on one H200.", "HISS in our DFT code: both charges' relaxations, the points of both curves, and the searches for lower electronic states (143 atoms): 372 s on one H100.", "HISS relaxation of the perfect supercell, and band edges in the primitive cell, in our DFT code (144 atoms): 34 s on one H200.", "r²SCAN in our DFT code: both charges' relaxations, the points of both curves, and the searches for lower electronic states (143 atoms): 1,555 s on 32 vCPUs (Intel Xeon Platinum 8488C).", "r²SCAN relaxation of the perfect supercell, and band edges in the primitive cell, in our DFT code (144 atoms): 17 s on 32 vCPUs (AMD EPYC)."]}